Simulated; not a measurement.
{"formula": "MgIrSn4", "space_group": "I4/mcm", "property": "plasma frequency and Fermi velocity", "method": {"name": "r²SCAN", "program": "The DFT code and BoltzTraP2 26.3.1", "known_error": "In our tests on 28 metals, its plasma frequencies missed the measured ones by 13% in the median and were mostly too high, most of all in the magnets Fe and FeSn, at 1.7 and 2.6 times the measured."}, "notes": ["BoltzTraP2 interpolated the bands from 1352 irreducible k-points. The sums over the Fermi surface are at 300 K, without spin–orbit coupling. The plasma frequency is Drude's, unscreened. All electrons are taken to have one mean free path λ, which isn't calculated. Correlations that make electrons heavier are left out.", "The remaining notes are on the crystal's structure and ground state.", "r²SCAN puts grey tin, the reference for Sn, about 0.1 eV per atom too far below white tin, the metal (against the real difference in Mehl et al., arXiv:2010.07168). So a metal's formation energy can be about 0.1 eV too high for each Sn atom, as our fit to measured intermetallics also finds, with a wide scatter. That changes its energy above the hull only where elemental Sn is a competing phase."], "values": {"plasma_frequency_eV": 3.89, "rms_fermi_velocity_1e5_m_per_s": 5.33, "resistivity_times_mean_free_path_1e-16_ohm_m2": 19.4, "lowest_plasma_frequency_eV": 2.82, "highest_plasma_frequency_eV": 5.43, "resistivity_times_mean_free_path_along_best_axis_1e-16_ohm_m2": 11.3, "resistivity_times_mean_free_path_along_worst_axis_1e-16_ohm_m2": 30.3}, "structure": {"cell": {"a": 6.77, "c": 11.707}, "sites": [["Mg", "4c", 0, 0, 0], ["Ir", "4a", 0, 0, 0.25], ["Sn", "16l", 0.1552, 0.6552, 0.14]], "relaxed_in": "r²SCAN", "starting_structure": "a calculated one, made by putting other elements into a structure from the Materials Project or the Crystallography Open Database and relaxing it with the learned potential PET-OMat"}, "ground_state": {"method": "r²SCAN", "program": "dft", "energy_above_hull_meV_per_atom": 88, "magnetic_order": "none"}, "notes_on_the_results": {"notes": ["The plasma frequency is 2.82 eV in the ab plane and 5.43 along c, with a root mean square of 3.89. On their own k-mesh, these sums have 0.46 states per eV and atom at the Fermi level.", "The resistivity times λ is 30.3 × 10⁻¹⁶ Ω m² in the ab plane and 11.3 along c, with a harmonic mean of 19.4."]}, "run_times": {"this_property": ["r²SCAN single point with band energies (12 atoms, 200 k-points, bands at 38 k-points): 36 s on 4 vCPUs (Intel Xeon).", "r²SCAN single point with band energies, 8 runs (12 atoms, 200 k-points): from 8 s (bands at 84 k-points) to 51 s (bands at 320 k-points) on 16 vCPUs, summing to 4.2 min.", "BoltzTraP2, band interpolation and Boltzmann transport, 5 runs (12 atoms, 8 bands): from 6 s (38 irreducible k-points) to 18 s (1,352 irreducible k-points) on 4 vCPUs (Intel Xeon), summing to 52 s.", "Together these used 73 vCPU-minutes."]}}